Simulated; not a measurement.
{"formula": "ScPdSn2", "space_group": "P4/mmm", "property": "Mössbauer parameters", "of": {"nucleus": "119Sn"}, "method": {"name": "r²SCAN", "program": "dft", "known_error": "In our tests its isomer shifts missed 27 measured ones by 0.12 mm/s on average, and its splittings were typically a quarter off, and too large for tin(II)."}, "notes": ["The parameters are for atoms at rest. Velocities are for the γ ray of 23.87 keV. The splitting has the sign of eQVzz, for the excited level's tabulated quadrupole moment Q of −132 mb (Stone, IAEA, INDC(NDS)-0833, 2021).", "The isomer shift is against CaSnO₃ or SnO₂, from the density at the nucleus by a straight line that is fitted to the measured shifts of 27 sites. How well it ranks similar crystals hasn't been tested.", "Spin–orbit coupling is left out, which can move the gradients at and beside Sn. In our tests it moved some heavy elements' by next to nothing, and Bi's in Bi₂Se₃ by over half.", "The remaining notes are on the crystal's structure and ground state.", "r²SCAN puts grey tin, the reference for Sn, about 0.1 eV per atom too far below white tin, the metal (against the real difference in Mehl et al., arXiv:2010.07168). So a metal's formation energy can be about 0.1 eV too high for each Sn atom, as our fit to measured intermetallics also finds, with a wide scatter. That changes its energy above the hull only where elemental Sn is a competing phase."], "values": {"sites": {"Sn": {"isomer_shift_mm_per_s": 2.09, "quadrupole_splitting_mm_per_s": -1.43, "Vzz_1e21_V_per_m2": 16.3, "asymmetry": 0.58, "Vzz_axis": "at right angles to c"}}}, "structure": {"cell": {"a": 4.427, "c": 4.118}, "sites": [["Sc", "1a", 0, 0, 0], ["Pd", "1c", 0.5, 0.5, 0], ["Sn", "2e", 0, 0.5, 0.5]], "relaxed_in": "r²SCAN", "starting_structure": "a calculated one from the Alexandria database"}, "ground_state": {"method": "r²SCAN", "program": "dft", "energy_above_hull_meV_per_atom": 121, "magnetic_order": "none"}, "notes_on_the_results": {"notes": ["By Löwdin's projections, Sn's valence shell holds 1.44 s and 2.81 p electrons, of which the p orbital along the axis of Vzz holds 0.79 electrons, and the two across it 1.01 each on average. These counts move charge from anions to cations, so they compare only between sites with like neighbours, and to about 0.03 electron. In our tests such counts followed large changes of a gradient, but not always those of about 10%. In a few test crystals an s electron was worth about +3.6 mm/s of shift, and a p electron −0.4."]}, "run_times": {"this_property": ["r²SCAN single point with electric field gradients (4 atoms, 12,312 k-points): 24 s on 16 vCPUs (Intel Xeon).", "r²SCAN single point with electric field gradients (4 atoms, 4,732 k-points): 38 s on 4 vCPUs (Intel Xeon).", "r²SCAN single point (4 atoms, 2,560 k-points): 30 s on 4 vCPUs (Intel Xeon).", "Together these used 11 vCPU-minutes."]}}